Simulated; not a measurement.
{"formula": "YSc2AlS6", "space_group": "R3", "property": "lattice thermal conductivity", "of": {"temperature_K": 300}, "method": {"name": "the phonons' Boltzmann equation with three-phonon, four-phonon and isotope scattering, and wave-like tunnelling between branches, on forces from r²SCAN", "program": "The DFT code, phono3py 4.13 and FourPhonon 1.3, with our own scripts for the force constants", "known_error": "In our test of r²SCAN near 300 K on 44 crystals that are bonded in three dimensions, it lay typically 13% above single crystals' measured values and 50% above polycrystals', and one in ten was off by a factor of 2."}, "notes": ["Y and Sc are ordered here on sites with like surroundings, over which a real sample may mix them at random. The conductivity is the ordered model's. Scattering by disorder is left out, so the disordered alloy's may be several times lower, above all where it mixes unlike masses.", "The conductivity is a mean over directions, for the perfect lattice as it is at 0 K, whether or not that survives to this temperature.", "The force constants were fitted to the forces in 142 randomly displaced supercells, with Born charges found by perturbation theory with r²SCAN.", "The strongest bonds set the cubic forces' share, which says little of a loosely held atom.", "The carriers' medians are weighted by the heat that each mode carries, and that of the free path needn't be the product of the other two. These medians follow whichever modes still carry the heat, so more scattering can raise them.", "Branches are counted from the lowest at each wavevector.", "The phonons' mesh has 1,089 wavevectors, and a listed mode's share of the heat is that of all its equivalent wavevectors together. The modes nearest Γ also stand for the longer waves that the mesh misses, so their shares, and those of the lowest frequencies, depend on the mesh.", "Tunnelling between branches is in the conductivity, and is left out of the shares of the heat and of the medians.", "An element's sites are numbered in the order in which the structure lists them.", "Wavevectors q are in the reciprocal axes of the conventional cell.", "The remaining notes are on the crystal's structure and ground state.", "The gap in r²SCAN is typically 20 to 30% too narrow, by our tests."], "structure": {"cell": {"a": 6.472, "c": 17.521}, "sites": [["Y", "3a", 0, 0, 0], ["Sc", "3a", 0, 0, 0.1977], ["Sc", "3a", 0, 0, 0.7024], ["Al", "3a", 0, 0, 0.5072], ["S", "9b", 0.0039, 0.3521, 0.7724], ["S", "9b", 0.0508, 0.6833, 0.2653]], "relaxed_in": "r²SCAN", "starting_structure": "a calculated one from the Alexandria database"}, "values": {"conductivity_W_per_m_K": 3.4, "conductivity_by_axis_W_per_m_K": {"a": 3.2, "b": 3.2, "c": 3.7}, "isotopically_pure_conductivity_W_per_m_K": 3.4, "conductivity_in_100_nm_grains_W_per_m_K": 2.2, "conductivity_by_axis_within_one_100_nm_grain_W_per_m_K": {"a": 2.1, "b": 2.1, "c": 2.5}, "frequency_below_which_heat_is_carried_in_100_nm_grains_cm-1": {"50%": 65, "90%": 190}, "percent_of_heat_by_the_lowest_three_branches_in_100_nm_grains": 74, "lattice_thermal_diffusivity_mm2_per_s": 1.9, "isochoric_heat_capacity_MJ_per_m3_K": 1.76, "heat_carriers": {"median_free_path_nm": 49, "median_speed_km_per_s": 3.2, "median_lifetime_ps": 12, "percent_of_heat_capacity_that_carries_half_the_heat": 0.43}, "frequency_below_which_heat_is_carried_cm-1": {"50%": 53, "90%": 149}, "percent_of_heat_by_frequency_cm-1": {"0 to 25": 10, "25 to 50": 37, "50 to 75": 28, "75 to 100": 9, "100 to 125": 3, "125 to 150": 4, "150 to 175": 2, "175 to 200": 2, "200 to 225": 2, "over 225": 4}, "percent_of_heat_by_branch": {"1": 25, "2": 30, "3": 28, "4": 1, "5": 1, "6": 2, "7 to 30": 12}, "modes_that_carry_the_most_heat": [{"branch": 3, "at": "q = (1/11, 0, 0)", "equivalent_wavevectors": 6, "frequency_cm-1": 36, "speed_km_per_s": 6.5, "lifetime_ps": 38, "percent_of_heat": 8.9}, {"branch": 2, "at": "q = (1/11, 0, 0)", "equivalent_wavevectors": 6, "frequency_cm-1": 21, "speed_km_per_s": 3.9, "lifetime_ps": 55, "percent_of_heat": 4.7}, {"branch": 3, "at": "q = (0, 0, 1/3)", "equivalent_wavevectors": 2, "frequency_cm-1": 41, "speed_km_per_s": 6.2, "lifetime_ps": 40, "percent_of_heat": 4.0}, {"branch": 2, "at": "q = (0, 1/11, 1/3)", "equivalent_wavevectors": 6, "frequency_cm-1": 30, "speed_km_per_s": 3.7, "lifetime_ps": 51, "percent_of_heat": 3.9}, {"branch": 3, "at": "q = (1/11, 0, 1/3)", "equivalent_wavevectors": 6, "frequency_cm-1": 54, "speed_km_per_s": 6.2, "lifetime_ps": 13, "percent_of_heat": 3.0}, {"branch": 1, "at": "q = (1/11, 0, 0)", "equivalent_wavevectors": 6, "frequency_cm-1": 17, "speed_km_per_s": 3.1, "lifetime_ps": 55, "percent_of_heat": 3.0}, {"branch": 3, "at": "q = (1/11, 1/11, 0)", "equivalent_wavevectors": 6, "frequency_cm-1": 61, "speed_km_per_s": 6.2, "lifetime_ps": 14, "percent_of_heat": 2.4}, {"branch": 1, "at": "q = (1/11, 0, 1/3)", "equivalent_wavevectors": 6, "frequency_cm-1": 27, "speed_km_per_s": 3.2, "lifetime_ps": 40, "percent_of_heat": 2.3}], "heat_capacity_weighted_anharmonic_linewidth_percent_of_frequency": 2.3, "cubic_forces_at_classical_thermal_displacements_percent_of_harmonic": 18, "four_phonon_percent_of_heat_carrying_phonons_scattering": 4, "tunnelling_percent_of_conductivity": 9}, "ground_state": {"method": "r²SCAN", "program": "dft", "energy_above_hull_meV_per_atom": 88, "magnetic_order": "none"}, "notes_on_the_results": {"notes": ["The conductivity would be 4% higher without four-phonon scattering, and unchanged in the relaxation-time approximation.", "Our own correction for the longest sound waves, which phono3py's mesh samples poorly, gives 15% of the conductivity.", "The grains' walls are taken to scatter every phonon. The conductivity in grains includes 0.31 W/(m K) of tunnelling, which was calculated again with the walls' scattering added to the modes' widths. The values by axis within one grain include tunnelling.", "Tunnelling isn't calculated again for the mean values without four-phonon scattering and with one isotope of each element, but is held at 0.31 W/(m K).", "By the fitted force constants, the lowest optical mode at Γ is 109 cm⁻¹, with 42% of its kinetic energy on Y, 31% on S (28% on S2) and 23% on Sc (20% on Sc2); and the lowest mode of the waves that double the cell, at q = (1/2, 0, 1/2), is 70 cm⁻¹, with 51% of its kinetic energy on S (35% on S2 and 15% on S1), 30% on Y and 16% on Sc. A mode can be low because its atoms are heavy, so these shares needn't show which atom is held most loosely.", "A separate calculation of its harmonic spectrum, by frozen waves, found no imaginary mode at its own wavevectors."]}, "run_times": {"this_property": ["Drawing of randomly displaced supercells: 1 s on 4 vCPUs (Intel Xeon).", "r²SCAN single point, 112 runs: from 4 s (50 atoms, 6 k-points) to 32 s (50 atoms, 12 k-points) on 16 vCPUs, summing to 18 min.", "r²SCAN single point, 34 runs: from 17 s (30 atoms, 9 k-points) to 30 s (30 atoms, 12 k-points) on 4 vCPUs (Intel Xeon), summing to 13 min.", "r²SCAN DFPT permittivity and Born charges with their ground state (10 atoms, 81 k-points, further k-points of its own for the field's response): 11 s on 16 vCPUs (AMD EPYC).", "phono3py and FourPhonon, phonon Boltzmann transport with three-phonon scattering and randomly sampled four-phonon processes, after a fit of force constants to given forces (10 atoms, 1,089 three-phonon q-points): 3.7 min on 16 vCPUs (AMD EPYC).", "Together these used 6.6 vCPU-hours."]}}